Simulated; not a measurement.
{"formula": "Na3Ba2SrBiSb2", "space_group": "Amm2", "property": "refractive index and optical absorption", "method": {"name": "r²SCAN+rVV10 by independent particles, moved to HSE06's gap, without excitons, local fields, phonons or spin–orbit coupling", "program": "dft", "known_error": "In our tests on 54 crystals with direct gaps over 1.2 eV, it missed the refractive index measured below the gap by 3% on average, while Abbe numbers were about a quarter too high, and absorption near the edge was often only half the measured."}, "notes": ["If p, d or f levels of Bi and Sb form a band edge, spin–orbit coupling mixes them, which can brighten a weak or forbidden transition, though not one that parity forbids, and can shrink the spread between polarisations.", "The onsets share the error of HSE06's gap. In our tests on 56 compounds of Tl, Pb or Bi, HSE06 without spin–orbit coupling missed the measured gap by 0.5 eV on average, and was usually too wide.", "The remaining notes are on the crystal's structure and ground state.", "Without spin–orbit coupling, the gap in r²SCAN+rVV10 of a compound of Pb, Bi or Po can be far wider than the real one, as it is in PbTe and Bi₂Te₃.", "With spin–orbit coupling a gap in r²SCAN+rVV10 is usually too narrow, so it needn't be nearer the real one than the gap without."], "caution": "Some of these results are doubtful; see the notes after them.", "values": {"refractive_index_at_long_wavelengths": 2.97, "electronic_permittivity": 8.83, "refractive_index_at_589_nm": 3.85, "refractive_index_at_589_nm_by_polarisation": {"along a": 3.56, "along b": 4.03, "along c": 3.96}, "birefringence_at_long_wavelengths": 0.005, "birefringence_at_589_nm": 0.469, "abbe_number": null, "onset_of_direct_absorption_at_1_per_μm_eV": 1.56, "onset_above_band_gap_eV": 0.2, "onset_of_direct_absorption_at_10_per_μm_eV": 2.02, "direct_absorption_at_589_nm_per_μm": 12, "efficiency_of_an_ideal_solar_cell_0.5_μm_thick_by_direct_absorption_percent": 27.7}, "structure": {"cell": {"a": 5.005, "b": 14.462, "c": 8.503}, "sites": [["Na", "2a", 0, 0, 0], ["Na", "4d", 0, 0.1212, 0.3671], ["Ba", "4e", 0.5, 0.2112, 0.0302], ["Sr", "2b", 0.5, 0, 0.6606], ["Bi", "2b", 0.5, 0, 0.251], ["Sb", "4d", 0, 0.1618, 0.7408]], "relaxed_in": "r²SCAN+rVV10", "starting_structure": "a calculated one from the Open Quantum Materials Database"}, "ground_state": {"method": "r²SCAN+rVV10", "program": "dft", "energy_above_hull_meV_per_atom": 2, "magnetic_order": "none"}, "notes_on_the_results": {"notes": ["Every transition is moved up by 0.15 eV, which makes the least direct gap 1.35 eV, as in HSE06. That is also its band gap.", "The transition across r²SCAN+rVV10's least direct gap, at Γ, is weak: its Kane energy 2|p|²/m is 0.13 eV, as a mean over polarisations (0.38 along a, 0.00 along b and 0.00 along c). The first transition at that point whose mean Kane energy is 1 eV or more lies 0.16 eV higher.", "Some polarisation reaches 1 per μm at 1.48 eV, and at 1.68 eV all of them do, a spread of 0.21 eV. By axis, it is first reached at 1.48 eV along a, 1.64 eV along b and 1.68 eV along c.", "Up to 8 eV, the mean ε₂, smoothed by 0.1 eV, has a peak of 17 at 3.1 eV.", "Light of 589 nm lies above the direct gap, so the index there is the real part of a complex one, which we haven't tested and which can change fast with the wavelength. The mean index rises by 0.1701 from 656 to 486 nm, for an Abbe number of 16.8, which doesn't count, since the crystal absorbs at or near those wavelengths.", "Sunlight (AM1.5G) offers 34.6 mA/cm² above the band gap of 1.35 eV, of which a film 500 nm thick on a mirror, with no reflection at its front, absorbs 28.6. With only the radiative loss of a perfect absorber with that gap, a film's efficiency would be 27.7%.", "Spin–orbit coupling, which is left out, narrows the least direct gap by 0.32 eV, and may move the onsets by as much. A solar cell's efficiency could be far from this one."]}, "run_times": {"this_property": ["HSE06 single point with band energies (9 atoms, 60 k-points, bands at 3 k-points): 17 s on 16 vCPUs (AMD EPYC).", "r²SCAN+rVV10 single point with independent-particle optics (9 atoms, 60 k-points, 119 bands, k·p interpolation between the k-points): 1.8 min on 4 vCPUs (Intel Xeon).", "r²SCAN+rVV10 single point with independent-particle optics (9 atoms, 60 k-points, 1 k-point for the optics, 31 empty bands): 61 s on 4 vCPUs (Intel Xeon).", "Together these used 16 vCPU-minutes."]}}